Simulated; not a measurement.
{"formula": "Rb3CeSm3Se8", "space_group": "R-3m", "property": "effective masses", "method": {"name": "r²SCAN+rVV10 without spin–orbit coupling or phonons, as the bare bands' conductivity masses, averaged over each edge's carriers at 300 K", "program": "Our DFT code and BoltzTraP2 26.3.1"}, "notes": ["A carrier's mass is the harmonic mean over directions.", "The distance to the next band is the least at one k-point, among the states within 0.1 eV of the edge.", "A density-of-states mass gives the effective density of states at 300 K, and can lie under the conductivity mass where a band isn't parabolic.", "Real 4f levels, which are left out, can lie within the gap, and then take the place of a band edge.", "Spin–orbit coupling splits a degenerate valence top, and can make the holes' density-of-states mass lighter.", "Values are capped at 50 mₑ. A heavier mass is only rough, and the interpolation's noise can make it far too light.", "Coordinates of k are in the reciprocal axes of the conventional cell.", "The remaining notes are on the crystal's structure and ground state.", "Sm is calculated as trivalent, with its 4f electrons held in the core, so their moment and levels are left out. Its PAW file is pslibrary's, regenerated with an added f projector that was set by agreement with VASP.", "r²SCAN leaves the 4f electron of trivalent Ce at the Fermi level, which can make an insulator a metal. A partly filled 4f shell has several states in r²SCAN, and a calculation can end in one that is up to 0.1 eV per atom above the lowest. Sm's empty 4f level may really lie below the conduction band, and narrow the gap."], "caution": "Some of these results are doubtful; see the notes after them.", "structure": {"cell": {"a": 8.483, "c": 23.999}, "sites": [["Rb", "9d", 0.5, 0, 0.5], ["Ce", "3a", 0, 0, 0], ["Sm", "9e", 0.5, 0, 0], ["Se", "6c", 0, 0, 0.2666], ["Se", "18h", 0.1638, 0.8362, 0.0652]], "relaxed_in": "r²SCAN+rVV10", "starting_structure": "a calculated one from the Alexandria database"}, "values": {"electron_mass_mₑ": "over 50", "electron_masses_by_direction_mₑ": {"in the ab plane": "over 50", "along c": "over 50"}, "electron_density_of_states_mass_mₑ": 28, "effective_density_of_conduction_states_at_300_K_per_cm3": 3.8e+21, "conduction_bottom_at": "zone-boundary point k = (0, 0.5, 1)", "distance_to_the_next_conduction_band_eV": 0.16, "hole_mass_mₑ": 1.1, "hole_masses_by_direction_mₑ": {"in the ab plane": 0.75, "along c": 7.8}, "hole_density_of_states_mass_mₑ": 2.2, "effective_density_of_valence_states_at_300_K_per_cm3": 8.3e+19, "valence_top_at": "Γ", "distance_to_the_next_valence_band_eV": 0.0}, "ground_state": {"method": "r²SCAN+rVV10", "program": "our DFT code", "energy_above_hull_meV_per_atom": 29, "magnetic_order_without_the_4f_moments_of_Sm": "none"}, "notes_on_the_results": {"notes": ["The conduction band comes within 0.02 eV of its bottom at Γ too.", "Electrons, whose edge lies at the zone-boundary point k = (0, 0.5, 1): 2400 mₑ in the ab plane and 20000 along c, with a harmonic mean of 3400. Their band comes within 0.02 eV of that edge at Γ, where the gap counts as direct. Their density-of-states mass, with all bands and valleys, is 28.3 mₑ. At the edge's own wavevector, the next band lies 0.16 eV higher. Among the states within 0.1 eV of the edge, that vertical distance is no smaller.", "Two bands meet at the valence top, to within 5 meV.", "HSE06 puts the conduction bottom at zone-boundary point k = (0, 0, 1.5), so the electrons' masses may differ from these.", "The gap of these bands, 1.10 eV, is well under HSE06's, 1.99, so their edges may be other states than the real ones, or have other shapes.", "The conduction band may be cerium's 4f, which r²SCAN misplaces.", "The remaining notes are on the crystal's structure and ground state.", "At its size, the gap in r²SCAN+rVV10 is typically 20 to 40% too narrow, by our tests, and can be under half the real one.", "Its Ce comes out tetravalent, with no moment, which is doubtful in a compound without N, O, F or Cl: in our tests Ce was trivalent in all 30 such compounds that had a gap and a measured structure, though most of their formulas ask for that. So the real crystal, if it exists, may have moments on Ce, and then a narrower gap or none, whatever the method's usual error."], "on_the_method": {"known_error": "We have no test on bands as narrow as its electrons', whose masses depend strongly on the functional, and whose real carriers often hop as small polarons."}}, "run_times": {"this_property": ["Our DFT code, r²SCAN+rVV10 single point with band energies, 6 runs (15 atoms, 25 k-points): from 13 s (bands at 17 k-points) to 61 s (bands at 320 k-points) on 16 vCPUs (Intel Xeon), summing to 3.7 min.", "Our DFT code, r²SCAN+rVV10 single point with band energies (15 atoms, 25 k-points, bands at 1 k-point): 15 s on 4 vCPUs (Intel Xeon).", "BoltzTraP2, band interpolation and Boltzmann transport (15 atoms, 12 bands, 470 irreducible k-points): 13 s on 4 vCPUs (Intel Xeon).", "Together these used 61 vCPU-minutes."]}}